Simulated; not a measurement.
{"formula": "Ba2In2Si3O10S", "space_group": "Pca2_1", "property": "band gap under pressure", "method": {"name": "r²SCAN, from cells of slightly less and more volume with the shape and atoms relaxed, at 0 K", "program": "dft", "known_error": "In our tests of r²SCAN on nine mostly stiff crystals without moments, the gap's dE/d ln V was on average 1.0 eV from the measured one and its dE/dP 7 meV per GPa, though a soft crystal's error per GPa can be many times that."}, "notes": ["The remaining notes are on the crystal's structure and ground state.", "The gap in r²SCAN is typically 20 to 30% too narrow, by our tests."], "structure": {"cell": {"a": 23.124, "b": 5.307, "c": 8.812}, "sites": [["Ba", "4a", 0.0936, 0.1276, 0], ["Ba", "4a", 0.2248, 0.1432, 0.3487], ["In", "4a", 0.0646, 0.1187, 0.5187], ["In", "4a", 0.1516, 0.5443, 0.6792], ["Si", "4a", 0.0121, 0.6284, 0.7426], ["Si", "4a", 0.1071, 0.6213, 0.3047], ["Si", "4a", 0.2037, 0.6197, 0.0543], ["O", "4a", 0.0114, 0.7655, 0.9066], ["O", "4a", 0.0141, 0.8249, 0.6029], ["O", "4a", 0.0503, 0.5175, 0.2154], ["O", "4a", 0.0633, 0.4162, 0.7328], ["O", "4a", 0.1067, 0.9221, 0.3237], ["O", "4a", 0.1164, 0.4535, 0.4569], ["O", "4a", 0.1609, 0.5258, 0.1963], ["O", "4a", 0.1776, 0.4781, 0.905], ["O", "4a", 0.2032, 0.9204, 0.0502], ["O", "4a", 0.2352, 0.4807, 0.5901], ["S", "4a", 0.1532, 0.0051, 0.6746]], "relaxed_in": "r²SCAN", "starting_structure": "a calculated one from the Materials Project"}, "values": {"gap_slope_with_pressure_meV_per_GPa": 44.5, "gap_slope_with_log_volume_eV": -3.89, "least_direct_gap_slope_with_log_volume_eV": -4.2, "hydrostatic_bulk_modulus_GPa": 87.4}, "ground_state": {"method": "r²SCAN", "program": "dft", "energy_above_hull_meV_per_atom": 0, "band_gap_eV": 3.65, "magnetic_order": "none"}, "notes_on_the_results": {"notes": ["With 2% less and more volume (steps of 0.02 in ln V), and the shape and atoms relaxed, the pressure changes by +1.87 and −1.62 GPa, which is a bulk modulus of 87.4 GPa. Each 1% of volume changes a by 0.17%, b by 0.51% and c by 0.32%.", "The r²SCAN gap changes by +80 meV when squeezed and by −75 meV when stretched, so dE/d ln V is −3.89 eV and dE/dP is 44.5 meV per GPa.", "The least direct gap changes by +89 meV when squeezed and by −79 meV when stretched, so its dE/d ln V is −4.20 eV and its dE/dP is 48.1 meV per GPa."]}, "run_times": {"this_property": ["r²SCAN relaxation in a fixed cell, 6 runs (72 atoms, 48 k-points): from 98 s (4 steps) to 2.9 min (7 steps) on 16 vCPUs (AMD EPYC), summing to 13 min.", "r²SCAN single point with band energies, 3 runs (72 atoms, 15 k-points): from 51 s (bands at 24 k-points) to 54 s (bands at 26 k-points) on 16 vCPUs (AMD EPYC), summing to 2.6 min.", "Together these used 4.2 vCPU-hours."]}}